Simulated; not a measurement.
{"formula": "Mn3Fe3Si2", "space_group": "R3m", "property": "magnetocrystalline anisotropy and orbital moments", "method": {"name": "r²SCAN with spin–orbit coupling, in the projected form, by second variation, summed by tetrahedra", "program": "dft", "known_error": "On 20 ferromagnetic metals in our tests, given their measured structures and orders, it had the measured easy direction for 16 and the anisotropy constant within a factor of two for 10, but another order can reverse its sign. r²SCAN has no unique form for spins that can tilt. On 60 random magnets with small cells, in the DFT code but with smearing, older PAW data and coarser k-meshes, the spin–orbit part in its multicollinear form, which we trust less, differed from the projected form's by a median of 21%, and had the other sign for 6. In the projected form, second variation came within 10% of self-consistent runs for 56 of the 58 of those that had both."}, "notes": ["The anisotropy is for 0 K, and includes the dipolar energy. We haven't tested the orbital moments against measurements.", "The remaining notes are on the crystal's structure and ground state.", "r²SCAN puts the magnetic metals Cr, Fe and Co too low in energy beside many of their compounds, so one that has been made can seem unstable, most of all where that element is among its competing phases.", "r²SCAN can give a metal moments that are too large, or that the real one lacks, and can choose the wrong order.", "r²SCAN's large moments on Mn made several metals' volumes over 5% too large in our tests."], "caution": "The crystal's structure or ground state is in some doubt; see the notes after the results.", "structure": {"cell": {"a": 4.06, "c": 20.027}, "sites": [["Mn", "3a", 0, 0, 0], ["Mn", "3a", 0, 0, 0.2507], ["Mn", "3a", 0, 0, 0.5034], ["Fe", "3a", 0, 0, 0.1233], ["Fe", "3a", 0, 0, 0.6299], ["Fe", "3a", 0, 0, 0.7539], ["Si", "3a", 0, 0, 0.3774], ["Si", "3a", 0, 0, 0.8768]], "relaxed_in": "r²SCAN", "starting_structure": "a calculated one from the Materials Project"}, "values": {"anisotropy_constant_MJ_per_m3": -1.64, "anisotropy_energy_meV_per_magnetic_atom": -0.16, "easy_plane_at_right_angles_to": "c", "direction_is_clear_of_the_k_point_error": true, "orbital_moments_μB": {"spins along c": {"Mn1": 0.009, "Mn2": 0.014, "Mn3": 0.019, "Fe1": 0.041, "Fe2": 0.037, "Fe3": 0.051, "Si1": -0.002}, "spins along a": {"Mn1": 0.018, "Mn2": 0.019, "Mn3": 0.019, "Fe1": 0.041, "Fe2": 0.038, "Fe3": 0.05, "Si1": -0.002}}}, "ground_state": {"method": "r²SCAN", "program": "dft", "energy_above_hull_meV_per_atom": 73, "magnetic_order": "antiferromagnetic", "kind_of_order_is_decided_in_this_method": false}, "notes_on_the_results": {"notes": ["In the calculated order, spins are parallel out to 2.52 Å, and opposed in all of the Fe2–Mn3 pairs at 2.53 Å and in all of the Fe1–Mn2 pairs at 2.55 Å. An element's sites are numbered as they come in the structure. The real crystal's pattern can be another.", "Spin–orbit coupling is added to the collinear state by second variation. In r²SCAN the spin moments within atomic spheres are Mn1 ±2.96, Mn2 ±2.89, Mn3 ±3.02, Fe1 ±2.56, Fe2 ±2.40, Fe3 ±2.57, Si1 ±0.08 μB. The magnetic atoms are taken to be those of Mn1, Mn2, Mn3, Fe1, Fe2 and Fe3.", "The spins lie in the plane at right angles to c. Along c they cost 0.163 meV per magnetic atom more, so K = −1.64 MJ/m³, to within about 0.01 from the k-points and how they are summed.", "In meV per magnetic atom, the energy along a less that along c is made of −0.010 from spin–orbit coupling in second variation with smearing, −0.002 from removing the smearing and −0.151 from the dipolar fields between the atoms (without a sample's shape). Half the change in each element's spin–orbit energy is Mn −0.016, Fe +0.008, Si +0.000. That splits what two elements cause together equally between them, and would add up to the first part if second order were exact.", "Orbital moments are means over a site's atoms, projected on orthogonalised (Löwdin) atomic orbitals, in second variation, and positive where parallel to the atom's spin.", "The dipolar part is summed over the spin density of the run without spin–orbit coupling. It leaves out each atom's field on itself, taking an atom to be all the points that lie nearest to it.", "In its projected form, r²SCAN sees the spin density only along the direction that is being tested, so a tilt of the spins away from that direction has no exchange field.", "The finest k-mesh has 2,048 points. The directions' energies are summed on it by tetrahedra, which have no smearing but converge more slowly with the k-mesh. The density, the spin and orbital moments and the elements' shares have a Gaussian smearing of 0.1 eV. The PAW data and the cutoff, of 561 eV, are the defaults of the DFT code.", "The remaining notes are on the crystal's structure and ground state.", "The magnetic order is undecided, since the lowest states are too close to rank with confidence."]}, "run_times": {"this_property": ["r²SCAN single point (16 atoms, 256 k-points, spin-polarised): 34 s on 4 vCPUs (Intel Xeon).", "NumPy and SciPy, dipolar sum over the spin density: 8 s on 4 vCPUs (Intel Xeon).", "r²SCAN single point with force-theorem magnetic anisotropy, continued from the converged state, 2 runs (16 atoms, 256 k-points, spin-polarised): 2.9 min and 11 min (2,048-point k-mesh for the non-self-consistent bands) on 4 vCPUs (Intel Xeon).", "Together these used 60 vCPU-minutes."]}}